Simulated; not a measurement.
{"formula": "ZnMo2O7", "space_group": "P2_1", "property": "effective masses", "method": {"name": "r²SCAN without spin–orbit coupling or phonons, as the bare bands' conductivity masses, averaged over each edge's carriers at 300 K", "program": "The DFT code and BoltzTraP2 26.3.1"}, "notes": ["A carrier's mass is the harmonic mean over directions.", "The distance to the next band is the least at one k-point, among the states within 0.1 eV of the edge.", "Coordinates of k are in the reciprocal axes of the conventional cell.", "The remaining notes are on the crystal's structure and ground state.", "In a wide-gap oxide of Ti, V, Nb, Ta, Mo or W, the gap in r²SCAN is typically 0 to 15% below the measured edge of absorption, by our tests."], "caution": "Some of these results are doubtful; see the notes after them.", "structure": {"cell": {"a": 5.778, "b": 6.859, "c": 8.021, "beta": 109.59}, "sites": [["Zn", "2a", -0.1157, 0, 0.1164], ["Mo", "2a", 0.0175, 0.5234, 0.289], ["Mo", "2a", 0.5367, 0.4662, 0.714], ["O", "2a", 0.02, 0.4342, 0.0816], ["O", "2a", 0.1997, 0.0982, 0.2811], ["O", "2a", 0.1888, 0.8834, 0.6582], ["O", "2a", 0.1098, 0.2589, 0.7372], ["O", "2a", 0.304, 0.491, 0.4921], ["O", "2a", 0.3637, 0.7299, 0.2418], ["O", "2a", 0.4374, 0.5592, 0.8848]], "relaxed_in": "r²SCAN", "starting_structure": "a calculated one from the Materials Project"}, "values": {"electron_mass_mₑ": 4.8, "electron_masses_by_direction_mₑ": {"at 2° from the normal to the ab plane": 2.4, "at 2° from a": 6.9, "along b": 16}, "electron_density_of_states_mass_mₑ": 10, "effective_density_of_conduction_states_at_300_K_per_cm3": 8.1e+20, "conduction_bottom_at": "near k = (0.42, 0.33, 0.03)", "distance_to_the_next_conduction_band_eV": 0.0, "hole_mass_mₑ": 4.6, "hole_masses_by_direction_mₑ": {"at 18° from a": 2.8, "along b": 4.5, "at 18° from the normal to the ab plane": 15}, "hole_density_of_states_mass_mₑ": 5.7, "effective_density_of_valence_states_at_300_K_per_cm3": 3.4e+20, "valence_top_at": "Γ", "distance_to_the_next_valence_band_eV": 0.03}, "ground_state": {"method": "r²SCAN", "program": "dft", "energy_above_hull_meV_per_atom": 70, "magnetic_order": "none"}, "notes_on_the_results": {"notes": ["The remaining notes are on the crystal's structure and ground state.", "The crystal's relaxation moved far from the starting structure."], "on_the_method": {"known_error": "We have no test on bands as narrow as its electrons' and holes', whose masses depend strongly on the functional, and whose real carriers often hop as small polarons."}}, "run_times": {"this_property": ["r²SCAN single point with band energies, 5 runs (20 atoms, 36 k-points): from 13 s (bands at 62 k-points) to 41 s (bands at 320 k-points) on 16 vCPUs (AMD EPYC), summing to 2.6 min.", "r²SCAN single point with band energies (20 atoms, 36 k-points, bands at 1 k-point): 22 s on 4 vCPUs (AMD EPYC).", "BoltzTraP2, band interpolation and Boltzmann transport (20 atoms, 11 bands, 570 irreducible k-points): 11 s on 4 vCPUs (AMD EPYC).", "Together these used 44 vCPU-minutes."]}}